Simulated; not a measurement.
{"formula": "InN", "crystal": "InN", "space_group": "P6_3mc", "property": "how much a point defect lowers the lattice thermal conductivity", "of": {"defect": "Ga on In's site", "site": "2b (0.3333, 0.6667, -0.0022)", "charge": 0, "unpaired_electrons": 0, "guest's_distance_from_that_site_in_r²SCAN_Å": 0.01, "masses_amu": {"Ga": 69.7, "In": 114.8}, "1e20_per_cm3_as_percent_of_the_atoms": 0.16}, "series": ["Defects on In's site in InN, at a charge of 0, as scatterers of heat", "Ga on In's site in InN, at each charge, as a scatterer of heat", "Ga on In's site in different crystals, at a charge of 0, as a scatterer of heat"], "method": {"programs": "VASP 6.6.1 for the forces, phono3py 4.13 for three-phonon scattering and the Boltzmann equation, FourPhonon 1.3 for four-phonon scattering, and our own scripts for the sum over the three lowest branches, isotope scattering (by Tamura's formula), relaxations, force constants and T-matrix", "steps": ["The defect's spin and starting structure were taken from a separate search of ours in VASP, among several structures. By that search's energies in r²SCAN, set against HSE06's band edges, this is its stable charge for Fermi levels from 0 to 0.68 eV above the valence-band top, in a gap of 0.68 eV.", "It was relaxed in r²SCAN in supercells of 72 and 192 sites, and from r²SCAN's structure in HSE06 and in PBEsol in 72, each at that method's own lattice constants. Since one k-point can distort a defect in the small supercell, r²SCAN relaxed it there with 3 symmetric ones, and the force that one alone then leaves was taken out of the other two methods' relaxations. Its distances and stretching constants are given for the large supercell in r²SCAN, and for the small one in the other two.", "In each of those, force constants were calculated for the guest and its first neighbours, and for any far-moved or spin-bearing atoms and their neighbours, by moves of ±0.02 Å, with symmetry used for equivalent atoms. In r²SCAN's small supercell that was done for the nearest 18 atoms, out to about the second neighbours, and every method takes the outer ones' part from there. HSE06 and PBEsol take the change from the small supercell to the large one from r²SCAN. Further out, to about 10 Å, the change in the force constants comes from the defect's strain and the pure crystal's third-order constants.", "Each phonon's rate of scattering is the T-matrix's, which holds to all orders for one defect in an endless crystal (after Mingo and others, 2010). It's averaged over the defect's orientations, multiplied by the concentration, and added to the phonon's other rates. A rate that is given for a frequency is a weighted mean over the phonons within about 12% of it, each scaled to it as the fourth power (or within about 20% and as the square, for the pure crystal's). So near a sharp resonance it can be far from the rate at that very frequency. Mass and bonds interfere, so their separate parts don't add up to the whole. A resonance here is a frequency at which one scattering channel's phase shift rises through an odd multiple of π/2, where that channel scatters as strongly as it can. It may be sharp or very broad, and is counted only if the shift goes on by at least 0.1π before it falls back. The shifts are found with the crystal's spectrum smoothed over about 0.2% of its highest frequency, so a resonance that needs a sharper feature of that spectrum, such as a flat band's edge, isn't counted. In 200 tests on coarser grids of frequencies and wavevectors, 96% gave the same result within 3%. In the others the lowest resonance moved by up to 60%, or was found on only one grid.", "The pure crystal was relaxed in each method, at 0 K and with no thermal expansion. HSE06's was relaxed in r²SCAN with the hybrid's change in the forces and stress added, as found in a supercell of 72 atoms.", "Its harmonic force constants come from moving each atom by ±0.02 Å, in r²SCAN in a supercell of 192 atoms. HSE06's and PBEsol's are those, plus the method's own difference from r²SCAN in 72 atoms. Each supercell has one k-point, away from Γ, and a cutoff of 420 eV. The dipoles' long-range part has VASP's Born charges in PBEsol, and the electronic permittivity in HSE06 from our DFT code. It's multiplied by 1.08 in HSE06 and 0.89 in PBEsol, as fitted to their distant force constants.", "Its third- and fourth-order constants were fitted to the forces in small, randomly shaken supercells, in r²SCAN and in PBEsol. HSE06 has no fit of its own. It takes r²SCAN's, with the third order multiplied by 1.02, the ratio of the two methods' cubic forces in one shaken supercell.", "The conductivity is the lattice's alone, with three-phonon, four-phonon and natural isotope scattering, and is a mean over directions unless one is named. Relaxation times were summed over a mesh of 10,625 wavevectors, except in the three lowest branches, which our own script summed over 6,000 distinct ones that crowd towards Γ. There the three- and four-phonon rates are interpolated, with the three-phonon ones near Γ calculated on meshes two and four times as fine. For longer waves than were calculated, both are taken to fall as the square of the frequency. What the full solution of the Boltzmann equation adds to the relaxation times' result was taken from a mesh of 2,025 wavevectors, and the tunnelling between branches was added."], "known_error": "This method missed our pass mark against measurements at 300 K. For 11 impurities that give few free carriers, r²SCAN's added thermal resistivity is typically off by a factor of 1.6, either way, where the mark was 1.5. The worst three are off by 2.5 to 3, and the conductivity itself typically by 22%. Of 21 pairs of their samples that differ clearly, 15 are in the right order. A twelfth impurity gave no result. The change in the force constants is cut off beyond the nearest atoms, in every method alike. Against r²SCAN's own forces for a frozen sound wave, on ten dopants, that put the bonds' part of the scattering off by about 10% in the middle of the acoustic band, and by a typical factor of 1.5 (2.7 at worst) at the lowest frequencies tested, either way. Against published calculations of 12 defects, r²SCAN's added resistivity is within 40% for nine. For three shallow dopants it's about two to four times smaller than theirs, which we haven't explained."}, "results": {"r²SCAN": {"mean_conductivity_at_300_K_W_per_m_K": {"pure": 114, "1e17 per cm³": 114, "1e18 per cm³": 112, "1e19 per cm³": 103, "1e20 per cm³": 71.8, "1e21 per cm³": 32.5}, "defects_per_cm3_that_lower_it_by": {"a tenth": 1.1e+19, "half": 2.3e+20}, "with_1e20_defects_per_cm3": {"fall_at_300_K_percent": 37, "added_thermal_resistivity_at_300_K_m_K_per_kW": 5.1, "conductivity_at_300_K_with_part_of_the_scattering_W_per_m_K": {"the change of mass alone": 84.0, "the change of the bonds alone": 92.3}, "other_conductivities_W_per_m_K": {"across c, at 300 K": {"pure": 111, "with_defects": 70.3}, "along c, at 300 K": {"pure": 120, "with_defects": 74.8}, "at 200 K": {"pure": 196, "with_defects": 108}, "at 400 K": {"pure": 78.2, "with_defects": 53.9}, "at 600 K": {"pure": 46.4, "with_defects": 35.8}, "with boundaries that limit free paths to 20 nm, at 300 K": {"pure": 12.7, "with_defects": 10.6}, "with boundaries that limit free paths to 100 nm, at 300 K": {"pure": 35.3, "with_defects": 24.4}, "with boundaries that limit free paths to 1000 nm, at 300 K": {"pure": 80.0, "with_defects": 48.0}}, "below_which_half_of_the_heat_is_carried_by_relaxation_times_at_300_K": {"frequency_THz": {"pure": 2.7}, "free_path_nm": {"pure": 260}}, "mean_scattering_rates_of_phonons_at_300_K_per_ns": {"0.5 THz": {"by_the_defects": 0.0072, "by_their_mass_alone": 0.0031, "by_their_bonds_alone": 0.004, "in_the_pure_crystal": 1.4}, "1 THz": {"by_the_defects": 0.12, "by_their_mass_alone": 0.049, "by_their_bonds_alone": 0.067, "in_the_pure_crystal": 3.0}, "1.5 THz": {"by_the_defects": 0.67, "by_their_mass_alone": 0.25, "by_their_bonds_alone": 0.38, "in_the_pure_crystal": 5.3}, "2 THz": {"by_the_defects": 2.4, "by_their_mass_alone": 0.84, "by_their_bonds_alone": 1.4, "in_the_pure_crystal": 11}, "3 THz": {"by_the_defects": 26, "by_their_mass_alone": 9.1, "by_their_bonds_alone": 18, "in_the_pure_crystal": 38}, "4 THz": {"by_the_defects": 48, "by_their_mass_alone": 21, "by_their_bonds_alone": 17, "in_the_pure_crystal": 25}}}, "lowest_resonance": {"frequency_THz": 4.7}, "the_guest's_neighbours": [{"to": "4 N", "distance_Å": 2.0, "stretching_constant_eV_per_Å2": 5.8}], "In's_neighbours_in_the_pure_crystal": [{"to": "3 N", "distance_Å": 2.16, "stretching_constant_eV_per_Å2": 7.0}, {"to": "1 N", "distance_Å": 2.17, "stretching_constant_eV_per_Å2": 6.5}], "principal_stiffnesses_against_moving_that_atom_alone_eV_per_Å2": {"Ga": [14.2, 14.6, 14.6], "In in the pure crystal": [13.9, 14.7, 14.7]}}, "HSE06": {"mean_conductivity_at_300_K_W_per_m_K": {"pure": 128, "1e17 per cm³": 128, "1e18 per cm³": 126, "1e19 per cm³": 115, "1e20 per cm³": 80.2, "1e21 per cm³": 37.4}, "defects_per_cm3_that_lower_it_by": {"a tenth": 1e+19, "half": 2.3e+20}, "with_1e20_defects_per_cm3": {"fall_at_300_K_percent": 37, "added_thermal_resistivity_at_300_K_m_K_per_kW": 4.7, "conductivity_at_300_K_with_part_of_the_scattering_W_per_m_K": {"the change of mass alone": 92.3, "the change of the bonds alone": 105}, "other_conductivities_W_per_m_K": {"across c, at 300 K": {"pure": 126, "with_defects": 79.1}, "along c, at 300 K": {"pure": 132, "with_defects": 82.2}, "at 200 K": {"pure": 221, "with_defects": 122}, "at 400 K": {"pure": 87.6, "with_defects": 60.0}, "at 600 K": {"pure": 52.0, "with_defects": 39.9}, "with boundaries that limit free paths to 20 nm, at 300 K": {"pure": 13.3, "with_defects": 11.2}, "with boundaries that limit free paths to 100 nm, at 300 K": {"pure": 37.6, "with_defects": 25.9}, "with boundaries that limit free paths to 1000 nm, at 300 K": {"pure": 87.7, "with_defects": 51.9}}, "below_which_half_of_the_heat_is_carried_by_relaxation_times_at_300_K": {"frequency_THz": {"pure": 2.8}, "free_path_nm": {"pure": 280}}, "mean_scattering_rates_of_phonons_at_300_K_per_ns": {"0.5 THz": {"by_the_defects": 0.0058, "by_their_mass_alone": 0.0027, "by_their_bonds_alone": 0.003, "in_the_pure_crystal": 1.1}, "1 THz": {"by_the_defects": 0.097, "by_their_mass_alone": 0.043, "by_their_bonds_alone": 0.05, "in_the_pure_crystal": 2.6}, "1.5 THz": {"by_the_defects": 0.54, "by_their_mass_alone": 0.22, "by_their_bonds_alone": 0.28, "in_the_pure_crystal": 4.8}, "2 THz": {"by_the_defects": 1.9, "by_their_mass_alone": 0.73, "by_their_bonds_alone": 1.0, "in_the_pure_crystal": 9.6}, "3 THz": {"by_the_defects": 21, "by_their_mass_alone": 8.0, "by_their_bonds_alone": 15, "in_the_pure_crystal": 38}, "4 THz": {"by_the_defects": 43, "by_their_mass_alone": 20, "by_their_bonds_alone": 16, "in_the_pure_crystal": 25}}}, "lowest_resonance": "none up to 5.9 THz, below which over 90% of the pure crystal's heat is carried", "the_guest's_neighbours": [{"to": "1 N", "distance_Å": 1.99, "stretching_constant_eV_per_Å2": 5.6}, {"to": "3 N", "distance_Å": 2.0, "stretching_constant_eV_per_Å2": 5.1}], "In's_neighbours_in_the_pure_crystal": [{"to": "4 N", "distance_Å": 2.16, "stretching_constant_eV_per_Å2": 6.9}], "principal_stiffnesses_against_moving_that_atom_alone_eV_per_Å2": {"Ga": [14.2, 14.5, 14.5], "In in the pure crystal": [14.2, 15.1, 15.1]}}, "PBEsol": {"mean_conductivity_at_300_K_W_per_m_K": {"pure": 109, "1e17 per cm³": 109, "1e18 per cm³": 107, "1e19 per cm³": 99.1, "1e20 per cm³": 69.6, "1e21 per cm³": 31.6}, "defects_per_cm3_that_lower_it_by": {"a tenth": 1.2e+19, "half": 2.4e+20}, "with_1e20_defects_per_cm3": {"fall_at_300_K_percent": 36, "added_thermal_resistivity_at_300_K_m_K_per_kW": 5.2, "conductivity_at_300_K_with_part_of_the_scattering_W_per_m_K": {"the change of mass alone": 81.1, "the change of the bonds alone": 88.7}, "other_conductivities_W_per_m_K": {"across c, at 300 K": {"pure": 106, "with_defects": 68.2}, "along c, at 300 K": {"pure": 115, "with_defects": 72.5}, "at 200 K": {"pure": 188, "with_defects": 106}, "at 400 K": {"pure": 74.4, "with_defects": 52.0}, "at 600 K": {"pure": 43.9, "with_defects": 34.3}, "with boundaries that limit free paths to 20 nm, at 300 K": {"pure": 12.3, "with_defects": 10.3}, "with boundaries that limit free paths to 100 nm, at 300 K": {"pure": 33.9, "with_defects": 23.7}, "with boundaries that limit free paths to 1000 nm, at 300 K": {"pure": 76.4, "with_defects": 46.7}}, "below_which_half_of_the_heat_is_carried_by_relaxation_times_at_300_K": {"frequency_THz": {"pure": 2.6}, "free_path_nm": {"pure": 280}}, "mean_scattering_rates_of_phonons_at_300_K_per_ns": {"0.5 THz": {"by_the_defects": 0.0078, "by_their_mass_alone": 0.0033, "by_their_bonds_alone": 0.0044, "in_the_pure_crystal": 1.4}, "1 THz": {"by_the_defects": 0.13, "by_their_mass_alone": 0.052, "by_their_bonds_alone": 0.072, "in_the_pure_crystal": 3.1}, "1.5 THz": {"by_the_defects": 0.73, "by_their_mass_alone": 0.27, "by_their_bonds_alone": 0.4, "in_the_pure_crystal": 5.5}, "2 THz": {"by_the_defects": 2.6, "by_their_mass_alone": 0.91, "by_their_bonds_alone": 1.5, "in_the_pure_crystal": 11}, "3 THz": {"by_the_defects": 26, "by_their_mass_alone": 9.4, "by_their_bonds_alone": 17, "in_the_pure_crystal": 37}, "4 THz": {"by_the_defects": 49, "by_their_mass_alone": 22, "by_their_bonds_alone": 14, "in_the_pure_crystal": 23}}}, "lowest_resonance": {"frequency_THz": 4.6}, "the_guest's_neighbours": [{"to": "1 N", "distance_Å": 1.99, "stretching_constant_eV_per_Å2": 5.8}, {"to": "3 N", "distance_Å": 2.0, "stretching_constant_eV_per_Å2": 5.3}], "In's_neighbours_in_the_pure_crystal": [{"to": "4 N", "distance_Å": 2.16, "stretching_constant_eV_per_Å2": 6.8}], "principal_stiffnesses_against_moving_that_atom_alone_eV_per_Å2": {"Ga": [13.7, 14.0, 14.0], "In in the pure crystal": [13.5, 14.2, 14.2]}}}, "agreement": "At 300 K, 1e20 of these defects per cm³ lower the mean conductivity by 37% in r²SCAN, 37% in HSE06 and 36% in PBEsol. So the methods agree closely on the added resistivity, whose largest value is 1.11 times the smallest. Beside that of the In that it replaces, the guest's mean stiffness is the same in r²SCAN, 3% lower in HSE06 and 1% lower in PBEsol. In every method the change of mass alone scatters more than that of the bonds. The lowest resonance is at 4.7 THz in r²SCAN and 4.6 THz in PBEsol, but HSE06 has none in the range that was searched.", "structure": {"host": {"cell_in_Å": {"r²SCAN": {"a": 3.552, "c": 5.729}, "HSE06": {"a": 3.541, "c": 5.712}, "PBEsol": {"a": 3.538, "c": 5.716}}, "sites_in_r²SCAN": [["In", "2b", 0.3333, 0.6667, -0.0022], ["N", "2b", 0.3333, 0.6667, 0.3772]], "starting_structure": "a measured one from the Crystallography Open Database"}, "the_guest's_place_in_r²SCAN_as_fractions_of_the_cell": [0.333, 0.667, 0.999], "nearby_atoms_in_r²SCAN_in_Å_from_the_guest_with_x_along_a_and_y_in_the_plane_of_a_and_b": [["Ga", 0.0, 0.0, 0.0], ["N", 0.0, 0.0, 1.99], ["N", 0.0, 1.89, -0.64], ["N", 1.64, -0.94, -0.64], ["N", -1.64, -0.94, -0.64], ["In", 1.75, -1.01, 2.81], ["In", 0.0, 2.02, 2.81], ["In", -1.75, -1.01, 2.81], ["In", 1.75, -1.01, -2.84], ["In", 0.0, 2.02, -2.84], ["In", -1.75, -1.01, -2.84], ["In", -1.76, 3.04, -0.01], ["In", 1.75, -3.04, -0.01], ["In", 3.51, 0.0, -0.01], ["In", 1.76, 3.04, -0.01], ["In", -3.51, 0.0, -0.01], ["In", -1.75, -3.04, -0.01], ["N", 0.0, 0.0, -3.59]]}, "notes": {"on all the methods": ["These values are for this defect alone, spread at random, with no clusters or precipitates. The higher concentrations may be far more than the crystal can dissolve.", "Spin–orbit coupling is left out.", "In r²SCAN, the added resistivity at 1e20 per cm³ changes by 1.7% without the finest mesh of wavevectors, by relaxation times, and by 1.7% if the second neighbours' own force constants come from the strain alone.", "The pure crystal's band gap closes, or nearly so, at Γ in PBEsol. The supercells' k-points avoid Γ, and have a gap.", "The pure crystal's own force constants and scattering rates were calculated once beforehand, in 780 core-hours, which the runs below leave out."]}, "run_times": ["r²SCAN relaxation in VASP, 2 runs (72 to 192 atoms): 1,210 to 3,984 s each on 32 vCPUs (Intel Xeon).", "r²SCAN relaxation in VASP (72 atoms): 683 s on 16 vCPUs (AMD EPYC).", "r²SCAN force constants in VASP, 3 runs (72 atoms): 618 to 1,976 s each on 16 vCPUs (AMD EPYC, Intel Xeon).", "the change in the force constants, and the supercell's stability, 4 runs: 1 to 2 s each on 4 vCPUs (AMD EPYC, Intel Xeon).", "r²SCAN force constants in VASP, 3 runs (192 atoms): 3,543 to 4,764 s each on 32 vCPUs (Intel Xeon).", "the T-matrix, and the Boltzmann equation in phono3py, 3 runs: 175 to 252 s each on 16 vCPUs (Intel Xeon).", "the scattering's phase shifts, for any resonances, 3 runs: 79 to 97 s each on 16 vCPUs (AMD EPYC).", "HSE06 relaxation in VASP (72 atoms): 1,267 s on 32 vCPUs (Intel Xeon).", "HSE06 force constants in VASP, 3 runs (72 atoms): 1,373 to 2,365 s each on 32 vCPUs (AMD EPYC, Intel Xeon).", "PBEsol relaxation in VASP (72 atoms): 211 s on 16 vCPUs (AMD EPYC).", "PBEsol force constants in VASP (72 atoms): 1,031 s on 16 vCPUs (AMD EPYC)."]}